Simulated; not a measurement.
{"material": "amorphous La₀.₈Y₀.₂O₁.₀₉N₀.₂₇ on monolayer MoSe₂", "family": "amorphous insulators on monolayer channels", "design": {"channel": "MoSe2", "host": "La", "guest": "Y", "share": 0.2, "nitrogen": 0.2}, "what": "one periodic stack of amorphous La₀.₈Y₀.₂O₁.₀₉N₀.₂₇ and monolayer MoSe₂, with two interfaces", "formula": "La36Mo12Y9H8N13O52Se24", "method": "A stack is periodic, with one perfect trigonal prismatic sheet of 12 formula units between the two faces of a film of the insulator. The film was melted and quenched alone by the learned potential PET-MAD, with every mass set to 25 u, and four hydrogens on each face, which extra anions balance (two H₂O in an oxide). Restraints kept it within 21 Å, the anions apart, and each hydrogen on an anion near its face. That potential, with D3's dispersion, laid the sheet on the film and set the stack's height. Then r²SCAN+rVV10 relaxed its atoms for up to about eight steps at Γ, and r²SCAN at one other k-point lined up the sheet and the film's middle by the potentials at their atoms. The insulator's edges are medians over 6 cells of the glass alone, which PET-MAD quenched and r²SCAN relaxed. They are from PBE0 with 1/ε∞ of exact exchange, in one snapshot of PET-MAD's zero-point and 300 K vibrations. The sheet is cut from the 2H crystal, as r²SCAN+rVV10 relaxes that. Its edges are the free sheet's in HSE06, each moved as spin–orbit coupling moves r²SCAN's. The code is our DFT code, but for the crystal, the spin–orbit shifts and the glass's ε∞, which are VASP's.", "check_against_measurements": {"summary": "This method failed its check, against 20 barriers for holes by photoemission on MoS₂ and WS₂ of one or more layers. A change of insulator was 1.31 eV off (root mean square), where 0.5 was allowed and predicting no change gives 1.28. The values were 1.0 eV off, and the worst, one each of TiO₂ and ZnO, 2.5 eV. Three changes of channel on silica were 0.95 eV off, against 0.57. Six conduction edges by internal photoemission were from 0.4 eV too low to 1.4 eV too high. These figures are from before hydrogen was tethered to the anions in the melt. The channel's gap, which the barrier for electrons subtracts, is unchecked, as are the density, the permittivity and the bonds.", "properties": {}}, "caveats": ["The barriers rest on the dipoles of the film's faces, which the potential and the assumed amount of hydrogen set, and the standard errors leave that out. The potential feels no long-range field, and nothing keeps a film unpolarised. So a stack's barriers are for the film's middle, between faces whose own can differ by 2 eV. An insulator that is grown on a sheet may meet it quite differently, and its screening of the sheet's gap isn't included.", "A stack has a gap if r²SCAN gives it over 0.3 eV at its one k-point. The others are averaged in, and the mean is unsound if they are the majority.", "By our own rule, a cell is partly crystallised if its cations' strongest Bragg peak is over half a perfect crystal's. Glassy ones have 0.15 to 0.4 of it, and some lie between.", "The hybrid's gaps of these glasses can miss those of real films by about 2 eV either way. Silica's is 9.9 eV against a measured 8.9 (Afanas'ev and Stesmans, 2000).", "The quick quench leaves defects in some films, such as molecules of water, or silicon with under four anions."], "this_stack": {"electron_barrier_ev": null, "hole_barrier_ev": null, "r2scan_gap_at_one_k_point_ev": 0.168}, "mean_of_all_stacks": {"electron_barrier_ev": null, "hole_barrier_ev": null, "percent_with_a_gap": 6.25}, "partly_crystallised": false, "strongest_bragg_peak_of_the_cations": 0.415, "closest_pair_across_without_hydrogen": {"atoms": "Se–O", "angstrom": 2.92}, "hydrogens_on_no_anion": 0, "oxygens_with_two_or_more_hydrogens": 0, "quench_ps": 15.6, "structure_from_learned_potential": {"lattice_angstrom": [[11.46, 0.0, 0.0], [-5.73, 9.924, 0.0], [0.0, 0.0, 25.671]], "sites_fractional": [["Mo", 0.1846, 0.6822, 0.0537], ["Se", 0.8521, 0.3514, 0.988], ["Se", 0.8519, 0.3515, 0.116], ["Mo", 0.3541, 0.0168, 0.0549], ["Se", 0.0179, 0.6845, 0.9896], ["Se", 0.0181, 0.6806, 0.1186], ["Mo", 0.1839, 0.1831, 0.0557], ["Se", 0.8519, 0.848, 0.9929], ["Se", 0.8494, 0.8493, 0.1194], ["Mo", 0.3513, 0.5164, 0.0545], ["Se", 0.018, 0.1833, 0.9907], ["Se", 0.0174, 0.1869, 0.1188], ["Mo", 0.5181, 0.8476, 0.0535], ["Se", 0.1858, 0.5166, 0.9888], ["Se", 0.1843, 0.5165, 0.1187], ["Mo", 0.5193, 0.3502, 0.0551], ["Se", 0.1859, 0.0148, 0.9926], ["Se", 0.1869, 0.0175, 0.1196], ["Mo", 0.6823, 0.6794, 0.0553], ["Se", 0.3505, 0.3479, 0.9911], ["Se", 0.3517, 0.3504, 0.1196], ["Mo", 0.8522, 0.0184, 0.0548], ["Se", 0.5185, 0.6807, 0.9895], ["Se", 0.517, 0.6825, 0.1192], ["Mo", 0.6852, 0.1844, 0.0528], ["Se", 0.3518, 0.8502, 0.9893], ["Se", 0.3529, 0.8473, 0.1177], ["Mo", 0.8501, 0.5171, 0.0535], ["Se", 0.5174, 0.1842, 0.9895], ["Se", 0.5211, 0.1837, 0.1189], ["Mo", 0.0192, 0.8489, 0.0559], ["Se", 0.6827, 0.5157, 0.9895], ["Se", 0.6857, 0.5157, 0.12], ["Mo", 0.0186, 0.3515, 0.0534], ["Se", 0.6854, 0.0158, 0.989], ["Se", 0.6826, 0.0173, 0.117], ["O", 0.0139, 0.3896, 0.3816], ["La", 0.5359, 0.4198, 0.5766], ["La", 0.2542, 0.2804, 0.26], ["La", 0.6167, 0.3284, 0.2834], ["O", 0.1995, 0.16, 0.3362], ["O", 0.0049, 0.6646, 0.4207], ["O", 0.2625, 0.6467, 0.6881], ["La", 0.8686, 0.3058, 0.8111], ["N", 0.3692, 0.0573, 0.856], ["O", 0.5538, 0.743, 0.4237], ["N", 0.0684, 0.4757, 0.606], ["O", 0.7916, 0.2608, 0.2351], ["Y", 0.9343, 0.6368, 0.3416], ["La", 0.4284, 0.2464, 0.4396], ["O", 0.8585, 0.1482, 0.3173], ["O", 0.3458, 0.817, 0.3299], ["O", 0.7472, 0.688, 0.8716], ["O", 0.9949, 0.8602, 0.8231], ["Y", 0.9724, 0.3824, 0.2934], ["La", 0.3736, 0.3279, 0.7132], ["La", 0.1739, 0.2493, 0.8201], ["N", 0.382, 0.4246, 0.4068], ["O", 0.6356, 0.0369, 0.4468], ["N", 0.0355, 0.0704, 0.2379], ["O", 0.9671, 0.6264, 0.5348], ["La", 0.8453, 0.6374, 0.8058], ["O", 0.8074, 0.4049, 0.3335], ["O", 0.0995, 0.4235, 0.8453], ["La", 0.7133, 0.9727, 0.6119], ["O", 0.3577, 0.8681, 0.7734], ["O", 0.6611, 0.882, 0.8448], ["La", 0.8762, 0.9242, 0.8726], ["La", 0.023, 0.6295, 0.6817], ["La", 0.0083, 0.8467, 0.2309], ["La", 0.9466, 0.8029, 0.5763], ["O", 0.7708, 0.2263, 0.6129], ["La", 0.7624, 0.2293, 0.3908], ["Y", 0.8004, 0.5847, 0.4633], ["O", 0.9192, 0.7712, 0.6748], ["N", 0.8667, 0.0601, 0.6834], ["O", 0.3222, 0.4137, 0.5603], ["O", 0.7588, 0.4102, 0.842], ["La", 0.1466, 0.28, 0.3986], ["Y", 0.5496, 0.2669, 0.8244], ["O", 0.4373, 0.3711, 0.8609], ["O", 0.951, 0.0302, 0.4202], ["O", 0.2442, 0.8887, 0.2297], ["O", 0.3779, 0.6943, 0.8506], ["La", 0.6258, 0.1244, 0.5291], ["La", 0.0981, 0.9193, 0.4458], ["La", 0.8316, 0.0537, 0.2302], ["O", 0.6418, 0.1281, 0.7954], ["La", 0.5367, 0.6266, 0.8366], ["O", 0.7596, 0.4823, 0.625], ["La", 0.3168, 0.062, 0.5842], ["O", 0.0938, 0.0419, 0.5966], ["Y", 0.2731, 0.4958, 0.6319], ["O", 0.8765, 0.7955, 0.4879], ["O", 0.3354, 0.4657, 0.7774], ["La", 0.3939, 0.5484, 0.48], ["O", 0.5954, 0.5075, 0.4948], ["N", 0.4634, 0.9445, 0.5846], ["La", 0.7599, 0.9106, 0.4679], ["O", 0.848, 0.0728, 0.5338], ["O", 0.5808, 0.3723, 0.7508], ["La", 0.7269, 0.9705, 0.759], ["O", 0.9307, 0.1206, 0.8093], ["O", 0.4976, 0.4362, 0.2869], ["Y", 0.8778, 0.428, 0.5678], ["O", 0.8277, 0.3779, 0.4776], ["La", 0.5522, 0.5935, 0.3534], ["O", 0.0726, 0.6942, 0.7687], ["N", 0.2148, 0.1153, 0.7541], ["Y", 0.9622, 0.2853, 0.6656], ["O", 0.6981, 0.7258, 0.7661], ["O", 0.2058, 0.1599, 0.4718], ["Y", 0.0572, 0.5138, 0.4509], ["La", 0.2217, 0.7348, 0.5539], ["O", 0.3141, 0.9996, 0.4141], ["La", 0.4813, 0.926, 0.853], ["O", 0.4565, 0.2374, 0.646], ["Y", 0.201, 0.9343, 0.7958], ["N", 0.2733, 0.6778, 0.4735], ["O", 0.1651, 0.302, 0.6687], ["N", 0.49, 0.217, 0.5264], ["N", 0.0521, 0.8608, 0.3207], ["La", 0.2957, 0.0016, 0.3227], ["La", 0.9416, 0.9842, 0.3318], ["La", 0.4159, 0.851, 0.4162], ["O", 0.5457, 0.2001, 0.3571], ["O", 0.135, 0.3771, 0.4767], ["La", 0.0981, 0.2156, 0.5378], ["O", 0.1883, 0.8345, 0.638], ["O", 0.7416, 0.6001, 0.3819], ["O", 0.1085, 0.1106, 0.8911], ["La", 0.2466, 0.6756, 0.2596], ["N", 0.7761, 0.8298, 0.2676], ["O", 0.1694, 0.8939, 0.526], ["O", 0.5836, 0.8491, 0.6874], ["La", 0.0472, 0.021, 0.6866], ["La", 0.3914, 0.8731, 0.6802], ["La", 0.6796, 0.688, 0.6783], ["O", 0.1858, 0.4374, 0.2767], ["O", 0.3951, 0.1671, 0.2477], ["O", 0.4742, 0.5131, 0.6532], ["La", 0.6748, 0.303, 0.6844], ["N", 0.0347, 0.5984, 0.2707], ["La", 0.236, 0.6123, 0.7815], ["N", 0.8999, 0.3895, 0.7234], ["O", 0.7346, 0.7855, 0.5944], ["H", 0.6975, 0.7541, 0.2474], ["H", 0.3665, 0.0998, 0.2208], ["H", 0.2901, 0.9137, 0.1965], ["H", 0.8027, 0.3014, 0.2012], ["H", 0.3311, 0.0796, 0.888], ["H", 0.4305, 0.3571, 0.8982], ["H", 0.1333, 0.4628, 0.879], ["H", 0.1602, 0.1077, 0.92]]}, "structure_after_r2scan": {"lattice_angstrom": [[11.46, 0.0, 0.0], [-5.73, 9.924, 0.0], [0.0, 0.0, 25.671]], "sites_fractional": [["Mo", 0.2153, 0.7192, 0.0516], ["Se", 0.8833, 0.3884, 0.9865], ["Se", 0.8803, 0.3882, 0.1158], ["Mo", 0.384, 0.0541, 0.053], ["Se", 0.0484, 0.7214, 0.9871], ["Se", 0.0485, 0.7158, 0.1163], ["Mo", 0.2121, 0.2176, 0.055], ["Se", 0.8831, 0.8861, 0.9911], ["Se", 0.8803, 0.8854, 0.1178], ["Mo", 0.3812, 0.5539, 0.0531], ["Se", 0.0495, 0.2216, 0.989], ["Se", 0.0475, 0.2214, 0.1197], ["Mo", 0.5481, 0.8831, 0.0505], ["Se", 0.2148, 0.552, 0.9875], ["Se", 0.2151, 0.5549, 0.118], ["Mo", 0.5489, 0.3862, 0.0534], ["Se", 0.2175, 0.0541, 0.9907], ["Se", 0.2159, 0.0528, 0.1201], ["Mo", 0.7121, 0.7162, 0.0527], ["Se", 0.3785, 0.3839, 0.99], ["Se", 0.3817, 0.3873, 0.1186], ["Mo", 0.8833, 0.056, 0.0533], ["Se", 0.5474, 0.7153, 0.9864], ["Se", 0.548, 0.72, 0.1176], ["Mo", 0.7148, 0.2221, 0.0508], ["Se", 0.3816, 0.8874, 0.9867], ["Se", 0.3842, 0.8844, 0.1157], ["Mo", 0.8797, 0.5536, 0.0515], ["Se", 0.547, 0.221, 0.9869], ["Se", 0.5509, 0.2209, 0.1178], ["Mo", 0.0512, 0.8871, 0.0541], ["Se", 0.7119, 0.5512, 0.9869], ["Se", 0.7154, 0.5529, 0.1182], ["Mo", 0.0481, 0.3874, 0.0529], ["Se", 0.7169, 0.0539, 0.9865], ["Se", 0.7099, 0.0533, 0.1143], ["O", 0.9989, 0.3772, 0.3822], ["La", 0.5273, 0.4086, 0.5777], ["La", 0.2526, 0.2771, 0.2618], ["La", 0.6065, 0.3168, 0.2847], ["O", 0.1818, 0.1431, 0.3351], ["O", 0.9942, 0.6554, 0.4198], ["O", 0.248, 0.6336, 0.6878], ["La", 0.8602, 0.2922, 0.8117], ["N", 0.3602, 0.0462, 0.8609], ["O", 0.542, 0.7317, 0.4242], ["N", 0.055, 0.4488, 0.6052], ["O", 0.7863, 0.2537, 0.233], ["Y", 0.9248, 0.6263, 0.3413], ["La", 0.4158, 0.2358, 0.4428], ["O", 0.8961, 0.1476, 0.3038], ["O", 0.3345, 0.8083, 0.3299], ["O", 0.7314, 0.6721, 0.8755], ["O", 0.9908, 0.8413, 0.8311], ["Y", 0.964, 0.3711, 0.2936], ["La", 0.3661, 0.3162, 0.715], ["La", 0.1639, 0.238, 0.8221], ["N", 0.3655, 0.4122, 0.4071], ["O", 0.6262, 0.0291, 0.448], ["N", 0.056, 0.0641, 0.2234], ["O", 0.9569, 0.6084, 0.5342], ["La", 0.8348, 0.6209, 0.8086], ["O", 0.801, 0.397, 0.3319], ["O", 0.0881, 0.4122, 0.8478], ["La", 0.7057, 0.9544, 0.6133], ["O", 0.3459, 0.8534, 0.7749], ["O", 0.6466, 0.8725, 0.8474], ["La", 0.8614, 0.9102, 0.87], ["La", 0.0118, 0.6176, 0.6829], ["La", 0.0045, 0.8303, 0.2277], ["La", 0.9364, 0.7868, 0.5785], ["O", 0.7561, 0.2112, 0.6156], ["La", 0.7483, 0.2336, 0.3985], ["Y", 0.7908, 0.5749, 0.464], ["O", 0.9083, 0.7588, 0.6794], ["N", 0.8549, 0.0444, 0.6842], ["O", 0.3125, 0.3996, 0.5619], ["O", 0.7479, 0.3953, 0.8452], ["La", 0.128, 0.2638, 0.4003], ["Y", 0.5424, 0.2567, 0.824], ["O", 0.4229, 0.3541, 0.8607], ["O", 0.9326, 0.0115, 0.4181], ["O", 0.2434, 0.8791, 0.2268], ["O", 0.3634, 0.6793, 0.8532], ["La", 0.6059, 0.1031, 0.5335], ["La", 0.0877, 0.9082, 0.448], ["La", 0.8539, 0.0593, 0.2213], ["O", 0.6287, 0.1227, 0.7934], ["La", 0.5238, 0.6142, 0.837], ["O", 0.7586, 0.4736, 0.6273], ["La", 0.2998, 0.0516, 0.5868], ["O", 0.0776, 0.028, 0.5989], ["Y", 0.2622, 0.4817, 0.6337], ["O", 0.8663, 0.7834, 0.4902], ["O", 0.3259, 0.4565, 0.7789], ["La", 0.3773, 0.5344, 0.4813], ["O", 0.5843, 0.492, 0.4945], ["N", 0.4474, 0.9211, 0.5854], ["La", 0.7473, 0.897, 0.4691], ["O", 0.8364, 0.0589, 0.5353], ["O", 0.5821, 0.3792, 0.7534], ["La", 0.7136, 0.9573, 0.7585], ["O", 0.9198, 0.1086, 0.8104], ["O", 0.4898, 0.4288, 0.2856], ["Y", 0.8661, 0.4105, 0.5684], ["O", 0.8132, 0.3715, 0.4743], ["La", 0.5358, 0.5775, 0.3565], ["O", 0.0587, 0.6801, 0.7706], ["N", 0.2065, 0.1039, 0.7596], ["Y", 0.9514, 0.2705, 0.6667], ["O", 0.6988, 0.7267, 0.7704], ["O", 0.1898, 0.1469, 0.4736], ["Y", 0.0498, 0.5085, 0.4519], ["La", 0.2152, 0.7242, 0.5545], ["O", 0.3022, 0.9887, 0.4132], ["La", 0.4685, 0.9124, 0.8531], ["O", 0.4475, 0.2219, 0.6503], ["Y", 0.1901, 0.9187, 0.7985], ["N", 0.2642, 0.6687, 0.4735], ["O", 0.1556, 0.2891, 0.6718], ["N", 0.4768, 0.202, 0.5293], ["N", 0.0435, 0.8472, 0.316], ["La", 0.285, 0.9913, 0.3227], ["La", 0.9354, 0.9708, 0.3307], ["La", 0.4066, 0.8426, 0.4166], ["O", 0.5396, 0.2022, 0.3617], ["O", 0.1204, 0.3665, 0.4779], ["La", 0.0844, 0.2063, 0.5407], ["O", 0.1746, 0.8241, 0.6391], ["O", 0.7362, 0.5977, 0.3813], ["O", 0.0902, 0.0977, 0.8966], ["La", 0.2398, 0.6668, 0.2594], ["N", 0.7886, 0.8373, 0.2547], ["O", 0.1583, 0.8815, 0.5279], ["O", 0.5714, 0.8326, 0.6887], ["La", 0.0365, 0.0093, 0.6896], ["La", 0.3812, 0.8615, 0.6797], ["La", 0.67, 0.6717, 0.682], ["O", 0.1785, 0.4327, 0.2739], ["O", 0.3907, 0.1581, 0.2466], ["O", 0.4624, 0.4973, 0.6549], ["La", 0.667, 0.2915, 0.6865], ["N", 0.0252, 0.5913, 0.2673], ["La", 0.2236, 0.5995, 0.7815], ["N", 0.8936, 0.3756, 0.7257], ["O", 0.7224, 0.7643, 0.5976], ["H", 0.6966, 0.7571, 0.2446], ["H", 0.3397, 0.0855, 0.2225], ["H", 0.3111, 0.9162, 0.1999], ["H", 0.7986, 0.3046, 0.2016], ["H", 0.3231, 0.0892, 0.8859], ["H", 0.4175, 0.3381, 0.8978], ["H", 0.1413, 0.466, 0.8769], ["H", 0.1492, 0.0642, 0.9065]]}, "definitions": "The barrier for holes is the channel's valence edge less the insulator's, and that for electrons is the insulator's conduction edge less the channel's. By our own rule, the glass's valence edge passes over one filled level for every 20 anions, which in oxides usually puts it 0.2 to 0.7 eV under the highest, and with nitrogen can put it further. Its conduction edge passes over up to as many empty levels that are spread over fewer than ten atoms.", "notes_on_the_results": {"why_null": "Most of this design's stacks have no gap, so charge can cross their interfaces and pin the line-up. The mean barriers are left null, as are those of each stack with no gap."}, "run_times": ["r²SCAN and HSE06 on the channel in our DFT code, 2 runs (3 to 12 atoms): 10 to 58 s each on 16 vCPUs (AMD EPYC).", "melt, quench and vibrations of the glass with PET-MAD, 6 runs (92 atoms): 670 to 2,050 s each on 4 vCPUs (AMD EPYC, Intel Xeon).", "r²SCAN relaxation of the glass in our DFT code, 6 runs (92 atoms): 387 to 1,083 s each on 16 vCPUs (AMD EPYC, Intel Xeon).", "levels of the glass in our DFT code, once with HSE06 and twice with dielectric-dependent PBE0, 6 runs (92 atoms): 293 to 588 s each on 16 vCPUs (AMD EPYC, Intel Xeon).", "melt and quench of the film with PET-MAD, 16 runs (118 atoms): 1,355 to 2,340 s each on 4 vCPUs (AMD EPYC).", "relaxation of the sheet on the film with PET-MAD and D3, 16 runs (154 atoms): 227 to 676 s each on 4 vCPUs (AMD EPYC, Intel Xeon).", "r²SCAN+rVV10 relaxation of the stack in our DFT code, 16 runs (154 atoms): 108 to 465 s each on 16 vCPUs (AMD EPYC, Intel Xeon)."]}